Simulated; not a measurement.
{"title": "Electromigration barriers: the Ni vacancy on NiAl(211)", "crystal": {"formula": "NiAl", "structure": "CsCl type", "space group": "Pm-3m (221)", "r²SCAN conventional cell's edges in Å, and its angles": [2.864, 2.864, 2.864, 90.0, 90.0, 90.0]}, "face": "An ideal cut, bare and relaxed, with no search for a reconstruction or segregation. It has Al and Ni outermost.", "method": "Plane-wave PAW DFT, in a periodic slab of 96 atoms, 8.1 Å thick, with its lowest layers held, about 15 Å of vacuum and a dipole correction, at the perfect crystal's lattice at 0 K, with no spin–orbit coupling or zero-point energy. The learned potential PET-MAD proposed the starting structures, and gives none of the values. Structures and vibrations are r²SCAN's, without spin, with 0.25 eV of Gaussian smearing and k-points about 0.26 Å⁻¹ apart. Energies are single points on an interpolated mesh that is twice as fine, extrapolated from 0.15 eV of smearing to none, each with a search for lower electronic and magnetic states at 0.32 Å⁻¹. PBEsol and RPBE take those structures, scaled to their own volumes of the crystal. The smooth cutoff's middle is 480 eV in r²SCAN and 360 eV in the others. The vibrations of the saddle of hop 8, the saddle of hop 9 and the saddle of hop 10 were run separately, in 27 minutes on an H100, and aren't among its listed runs.", "lab_check": "This method missed its lab check. The main method differed from 11 measured barriers of a metal's own adatom, on faces of Al, Cu, Ir, Rh and W, by 22% on average (9 too high), and gave no value for 1 more. Our limit for passing is 20%. Vacancies, formation energies and compounds' faces are unchecked.", "our_tests": "In r²SCAN, on pure metals, larger slabs moved 47 defects' easiest barriers on average by 5% of their mean size (0.29 eV at most, and 8 by over 10%), their formation energies by 10% (0.22 eV, and 22), and 39 activation energies by 4% (0.28 eV, and 7). Denser k-points moved barriers and activation energies by under 1% on average, and δD's prefactor by up to twofold. Compounds' faces weren't tested so. A search can miss a lower form or route. ", "about": "As this defect travels it carries 1 Ni atom the other way. A migration barrier is the highest saddle of the lowest route found on which the defect advances without end, over the lowest form that has the same atoms, which needn't lie on that route. How much it carries depends on its number too, so the activation energy adds its formation energy, with atoms taken from or given to the bulk. That is an effective energy at 300 °C, with the chemical potentials that the bulk's single defects set at the exact composition. δD is its number per area in equilibrium, with its vibrations' entropy, times its diffusion coefficient and an atom's volume, on a terrace with no steps or thermal expansion. Neither δD nor the activation energy is given where it forms for under 0.15 eV in this slab, since a face with so cheap a defect wouldn't stay as it was cut. Rates are from classical harmonic transition-state theory, with the forms in equilibrium with each other, and are poor for barriers under about 0.15 eV. All methods use r²SCAN's vibrations of all the free atoms, in which any mode under 0.7 THz counts as that, but for a saddle's unstable one. Diffusion is that of a walk on the listed hops. A hop with no prefactor of its own takes that of r²SCAN's limiting one, and a form with no vibrations of its own takes the entropy of r²SCAN's lowest. The walk's count of parallel paths can be threefold off. The temperatures stand for a working chip, an accelerated test and the hottest step in making its wiring, at zero pressure. The current's force isn't calculated here. Lengths are in Å, volumes in Å³, charges in e and moments in μB. Bader charges are rough, and are left out where the program found their basins unstable.", "search": {"about": "The potential tried hops of near atoms of either element into an empty site, and of two in a chain where one alone fell back. The defect had to stay within about 5 Å across, with at most three further misplaced atoms or empty sites, and no deeper than 1.6 Å. That width left out its displaced neighbours. A second search, from another seed, went on from the first. It sought no saddle over 7 eV. r²SCAN screened the likely hops by single points, and refined the lowest routes by climbing-image elastic bands.", "on the potential": {"forms": 25, "elastic bands": 116}, "in r²SCAN": {"single points": 32, "relaxations": 8, "elastic bands": 10}}, "effective formation energy of its lowest form, eV": {"RPBE": 0.3}, "supercell": [[12.1499, 0.0, 0.0], [0.0, 9.9204, 0.0], [0.0, 0.0, 23.0]], "top layers of the clean face, in r²SCAN": {"Al": {"mean Bader charge": 1.58}, "Ni": {"mean Bader charge": -1.74}}, "forms, with energies over each method's lowest": [{"form": 1, "energy, eV": {"r²SCAN": 0.0, "PBEsol": 0.0, "RPBE": 0.0}, "in r²SCAN": {"parts": [{"part": "Ni vacancy", "site's depth under the top": 0.1, "neighbours": {"Al": "1 at 2.20, 2 at 2.33, 1 at 2.41, 1 at 2.68", "Ni": "1 at 2.73, 2 at 2.78"}, "neighbours in the perfect cell": {"Al": "1 at 2.32, 2 at 2.37, 1 at 2.44, 1 at 2.53", "Ni": "2 at 2.72, 1 at 2.75"}, "neighbours' mean Bader charges": {"Al": 1.52, "Ni": -2.07}}], "structure": {"elements, in order": "Al18Ni18Al30Ni29", "positions": [[2.025, 0.8267, 6.5], [0.0, 2.4801, 7.6691], [2.025, 4.1335, 8.8383], [2.025, 5.7869, 6.5], [0.0, 7.4403, 7.6691], [2.025, 9.0937, 8.8383], [6.075, 0.8267, 6.5], [4.05, 2.4801, 7.6691], [6.075, 4.1335, 8.8383], [6.075, 5.7869, 6.5], [4.05, 7.4403, 7.6691], [6.075, 9.0937, 8.8383], [10.1249, 0.8267, 6.5], [8.0999, 2.4801, 7.6691], [10.1249, 4.1335, 8.8383], [10.1249, 5.7869, 6.5], [8.0999, 7.4403, 7.6691], [10.1249, 9.0937, 8.8383], [2.025, 3.3068, 6.5], [0.0, 0.0, 7.6691], [2.025, 1.6534, 8.8382], [2.025, 8.267, 6.5], [0.0, 4.9602, 7.6691], [2.025, 6.6136, 8.8382], [6.075, 3.3068, 6.5], [4.05, 0.0, 7.6691], [6.075, 1.6534, 8.8382], [6.075, 8.267, 6.5], [4.05, 4.9602, 7.6691], [6.075, 6.6136, 8.8382], [10.1249, 3.3068, 6.5], [8.0999, 0.0, 7.6691], [10.1249, 1.6534, 8.8382], [10.1249, 8.267, 6.5], [8.0999, 4.9602, 7.6691], [10.1249, 6.6136, 8.8382], [0.0, 0.8038, 9.9933], [2.0244, 2.4883, 11.1889], [-0.0002, 4.146, 12.2714], [1.9847, 0.7969, 13.6085], [0.0, 2.6114, 14.5661], [0.0, 5.7672, 9.976], [2.0268, 7.4478, 11.1747], [-0.0003, 9.1152, 12.3906], [2.0399, 5.7811, 13.6077], [-0.0006, 7.4528, 14.5488], [4.0412, 0.7959, 9.9801], [6.0749, 2.4893, 11.1894], [4.048, 4.1023, 12.285], [6.0751, 0.8135, 13.629], [4.0415, 2.4261, 14.6061], [4.0531, 5.7549, 9.9803], [6.0749, 7.4496, 11.1819], [4.0598, 9.0681, 12.2649], [6.0753, 5.7833, 13.6397], [4.0481, 7.4102, 14.6141], [8.1086, 0.7959, 9.9798], [10.1258, 2.4886, 11.1893], [8.1019, 4.1027, 12.2845], [10.1647, 0.7972, 13.6081], [8.1083, 2.4256, 14.6058], [8.0967, 5.7549, 9.9802], [10.1234, 7.4482, 11.1748], [8.0899, 9.0684, 12.2641], [10.1095, 5.7824, 13.6069], [8.1008, 7.4095, 14.6146], [0.0001, 3.2727, 9.9913], [2.0059, 0.0216, 11.206], [0.0, 1.6578, 12.3402], [2.0259, 3.3116, 13.5375], [0.0002, 8.2491, 10.0095], [2.0298, 4.9832, 11.183], [-0.0001, 6.6259, 12.2893], [2.0498, 8.2605, 13.4785], [-0.0009, 4.9704, 14.4584], [4.0528, 3.2666, 9.9883], [6.0748, 0.0294, 11.1776], [4.0544, 1.6253, 12.2971], [6.075, 3.3189, 13.5306], [4.0196, 9.8365, 14.4428], [4.0531, 8.2261, 9.9779], [6.0748, 4.9924, 11.2075], [4.0606, 6.5885, 12.3032], [6.0748, 8.2861, 13.5184], [4.0543, 4.8668, 14.4688], [8.097, 3.2664, 9.9884], [10.1438, 0.0218, 11.2053], [8.0958, 1.6254, 12.2969], [10.1239, 3.3125, 13.5385], [8.1303, 9.8349, 14.442], [8.0968, 8.226, 9.9777], [10.12, 4.9835, 11.1826], [8.0893, 6.589, 12.303], [10.0984, 8.2615, 13.4793], [8.0964, 4.8657, 14.4685]]}}}, {"form": 2, "energy, eV": {"r²SCAN": 0.82, "PBEsol": 0.82, "RPBE": 0.63}, "in r²SCAN": {"parts": [{"part": "Ni vacancy", "site's depth under the top": 1.1}]}}, {"form": 3, "energy, eV": {"r²SCAN": 0.97, "PBEsol": 0.91, "RPBE": 0.78}, "in r²SCAN": {"parts": [{"part": "Ni vacancy", "site's depth under the top": 1.1}, {"part": "Ni vacancy", "site's depth under the top": 0.1}, {"part": "Ni on Al's site", "site's depth under the top": 0.0}, {"part": "Al adatom", "height over the top": 0.45, "straight beneath": "Ni, 8.6 down", "neighbours": {"Ni": "1 at 2.31, 1 at 2.42, 1 at 2.44", "Al": "1 at 2.63, 1 at 2.65"}}], "the parts' distances from each other, from an antisite's lattice site": [4.08, 2.46, 1.58, 2.53, 4.26, 2.33]}}, {"form": 4, "energy, eV": {"r²SCAN": 1.39, "PBEsol": 1.41, "RPBE": 1.12}, "in r²SCAN": {"parts": [{"part": "Al vacancy", "site's depth under the top": 0.0}, {"part": "Al on Ni's site", "site's depth under the top": 0.1}], "the parts' distances from each other, from an antisite's lattice site": [2.53]}}, {"form": 5, "energy, eV": {"r²SCAN": 1.53, "PBEsol": 1.52, "RPBE": 1.31}, "in r²SCAN": {"parts": [{"part": "Ni vacancy", "site's depth under the top": 0.1}, {"part": "Ni vacancy", "site's depth under the top": 0.1}, {"part": "Ni adatom", "height over the top": 0.82, "straight beneath": "Al, 6.6 down", "neighbours": {"Ni": "1 at 2.23", "Al": "2 at 2.50, 1 at 2.56"}}], "the parts' distances from each other": [4.05, 2.48, 2.47]}}, {"form": 6, "energy, eV": {"r²SCAN": 1.85, "PBEsol": 1.87, "RPBE": 1.46}, "in r²SCAN": {"parts": [{"part": "Ni vacancy", "site's depth under the top": 1.1}, {"part": "Ni vacancy", "site's depth under the top": 0.1}, {"part": "Ni adatom", "height over the top": 0.98, "straight beneath": "Ni, 6.8 down", "neighbours": {"Al": "1 at 2.26, 1 at 2.30, 1 at 2.39", "Ni": "1 at 2.57"}}], "the parts' distances from each other": [4.08, 2.79, 2.9]}}, {"form": 7, "energy, eV": {"r²SCAN": 2.01, "PBEsol": 2.02, "RPBE": 1.58}, "in r²SCAN": {"parts": [{"part": "Al vacancy", "site's depth under the top": 0.0}, {"part": "Ni vacancy", "site's depth under the top": 1.1}, {"part": "Ni vacancy", "site's depth under the top": 0.1}, {"part": "Al adatom", "height over the top": 0.42, "straight beneath": "Ni, 8.5 down", "neighbours": {"Ni": "1 at 2.32, 1 at 2.38, 1 at 2.60", "Al": "2 at 2.67"}}, {"part": "Ni adatom", "height over the top": 1.06, "straight beneath": "no atom", "neighbours": {"Al": "2 at 2.28, 1 at 2.32", "Ni": "1 at 2.47"}}], "the parts' distances from each other": [2.46, 2.53, 2.19, 2.85, 4.08, 1.54, 2.9, 4.12, 3.11, 2.32]}}, {"form": 8, "energy, eV": {"r²SCAN": 2.06, "PBEsol": 2.03, "RPBE": 1.7}, "in r²SCAN": {"parts": [{"part": "Ni vacancy", "site's depth under the top": 1.1}, {"part": "Al on Ni's site", "site's depth under the top": 0.1}, {"part": "Ni on Al's site", "site's depth under the top": 0.0}], "the parts' distances from each other, from an antisite's lattice site": [4.08, 2.46, 2.53]}}], "hops, with energies likewise": [{"hop": 1, "from form": 1, "to form": 5, "moves": ["Ni goes 2.45 Å, from Ni's site to off the sites"], "saddle, eV": {"r²SCAN": 1.69, "PBEsol": 1.65, "RPBE": 1.44}, "r²SCAN Vineyard prefactor from form 1, THz": 16.0}, {"hop": 2, "from form": 1, "to form": 4, "moves": ["Al goes 2.85 Å, from Al's site to Ni's site"], "saddle, eV": {"r²SCAN": 1.92, "PBEsol": 1.83, "RPBE": 1.55}}, {"hop": 3, "from form": 1, "to form": 2, "moves": ["Ni goes 2.87 Å, from Ni's site to Ni's site"], "saddle, eV": {"r²SCAN": 1.97, "PBEsol": 1.91, "RPBE": 1.59}}, {"hop": 4, "from form": 6, "to form": 7, "moves": ["Al goes 1.8 Å, from Al's site to off the sites"], "saddle, eV": {"r²SCAN": 2.04, "PBEsol": 2.02, "RPBE": 1.58}}, {"hop": 5, "from form": 6, "to form": 1, "moves": ["Ni goes 2.76 Å, from off the sites to Ni's site"], "saddle, eV": {"r²SCAN": 2.05, "PBEsol": 2.08, "RPBE": 1.64}}, {"hop": 6, "from form": 3, "to form": 2, "moves": ["Ni goes 2.57 Å, from Al's site to Ni's site", "Al goes 2.3 Å, from off the sites to Al's site"], "saddle, eV": {"r²SCAN": 2.04, "PBEsol": 1.98, "RPBE": 1.62}}, {"hop": 7, "from form": 2, "to form": 6, "moves": ["Ni goes 2.86 Å, from Ni's site to off the sites"], "saddle, eV": {"r²SCAN": 2.44, "PBEsol": 2.4, "RPBE": 2.03}, "r²SCAN Vineyard prefactor from form 1, THz": 150.0}, {"hop": 8, "from form": 4, "to form": 8, "moves": ["Ni goes 2.56 Å, from Ni's site to Al's site"], "saddle, eV": {"r²SCAN": 2.44, "PBEsol": 2.39, "RPBE": 2.02}, "r²SCAN Vineyard prefactor from form 1, THz": 210.0}, {"hop": 9, "from form": 8, "to form": 3, "moves": ["Al goes 3.12 Å, from Al's site to off the sites", "Al goes 2.49 Å, from Ni's site to Al's site"], "saddle, eV": {"r²SCAN": 2.47, "PBEsol": 2.34, "RPBE": 2.06}, "r²SCAN Vineyard prefactor from form 1, THz": 200.0}, {"hop": 10, "from form": 7, "to form": 3, "moves": ["Ni goes 2.94 Å, from off the sites to Al's site", "Al swings aside and back"], "saddle, eV": {"r²SCAN": 2.53, "PBEsol": 2.59, "RPBE": 2.1}, "r²SCAN Vineyard prefactor from form 1, THz": 24.0}], "directions": {"along [01-1]": {"the hops in one period of r²SCAN's route, each in some orientation and sense": [1, 1], "limiting hop": {"r²SCAN": 1, "PBEsol": 1, "RPBE": 1}, "migration barrier, eV": {"r²SCAN": 1.69, "PBEsol": 1.65, "RPBE": 1.44, "spread": "0.25 eV, or 16% of their mean size"}, "activation energy, with its formation, eV": {"r²SCAN": 1.91, "PBEsol": 1.82, "RPBE": 1.74, "spread": "0.17 eV, or 9% of their mean size"}, "rates": {"r²SCAN unstable mode, i THz": 2.3, "r²SCAN Vineyard prefactor from form 1, in the fixed cell, THz": 16.0, "log10 of the passages over one such saddle each way, per second, over the number of defects in the lowest form": {"100 °C": {"r²SCAN": -9.6, "PBEsol": -9.1, "RPBE": -6.3, "spread": 3.3}, "300 °C": {"r²SCAN": -1.7, "PBEsol": -1.3, "RPBE": 0.5, "spread": 2.2}, "400 °C": {"r²SCAN": 0.5, "PBEsol": 0.8, "RPBE": 2.4, "spread": 1.9}}}, "log10 of the defect's own diffusion coefficient at 300 °C, in cm²/s": {"r²SCAN": -16.7, "PBEsol": -16.4, "RPBE": -14.5}, "log10 of δD, in cm³/s": {"100 °C": {"r²SCAN": -35.5, "PBEsol": -34.3, "RPBE": -33.2, "spread": 2.3}, "300 °C": {"r²SCAN": -26.5, "PBEsol": -25.7, "RPBE": -25.0, "spread": 1.5}, "400 °C": {"r²SCAN": -24.0, "PBEsol": -23.3, "RPBE": -22.7, "spread": 1.3}}, "limiting saddle, in r²SCAN": {"moving atoms": [{"element": "Ni", "off the straight line": 0.2, "neighbours": {"Ni": "1 at 2.28", "Al": "2 at 2.38"}, "Bader charge": -0.85}], "structure": {"elements, in order": "Al18Ni18Al30Ni29", "positions": [[2.025, 0.8267, 6.5], [0.0, 2.4801, 7.6691], [2.025, 4.1335, 8.8383], [2.025, 5.7869, 6.5], [0.0, 7.4403, 7.6691], [2.025, 9.0937, 8.8383], [6.075, 0.8267, 6.5], [4.05, 2.4801, 7.6691], [6.075, 4.1335, 8.8383], [6.075, 5.7869, 6.5], [4.05, 7.4403, 7.6691], [6.075, 9.0937, 8.8383], [10.1249, 0.8267, 6.5], [8.0999, 2.4801, 7.6691], [10.1249, 4.1335, 8.8383], [10.1249, 5.7869, 6.5], [8.0999, 7.4403, 7.6691], [10.1249, 9.0937, 8.8383], [2.025, 3.3068, 6.5], [0.0, 0.0, 7.6691], [2.025, 1.6534, 8.8382], [2.025, 8.267, 6.5], [0.0, 4.9602, 7.6691], [2.025, 6.6136, 8.8382], [6.075, 3.3068, 6.5], [4.05, 0.0, 7.6691], [6.075, 1.6534, 8.8382], [6.075, 8.267, 6.5], [4.05, 4.9602, 7.6691], [6.075, 6.6136, 8.8382], [10.1249, 3.3068, 6.5], [8.0999, 0.0, 7.6691], [10.1249, 1.6534, 8.8382], [10.1249, 8.267, 6.5], [8.0999, 4.9602, 7.6691], [10.1249, 6.6136, 8.8382], [0.0114, 0.8009, 9.9942], [2.0265, 2.4869, 11.1824], [0.0025, 4.1379, 12.2752], [2.0265, 0.8073, 13.5869], [0.0105, 2.578, 14.5682], [-0.0049, 5.7645, 9.9796], [2.0281, 7.4342, 11.1421], [-0.0199, 9.1113, 12.3667], [2.0327, 5.7617, 13.5772], [0.0199, 7.4652, 14.5927], [4.0395, 0.7974, 9.9907], [6.0798, 2.4842, 11.1883], [4.0501, 4.1288, 12.2768], [6.0413, 0.771, 13.6156], [4.0172, 2.5001, 14.5919], [4.0569, 5.767, 9.9861], [6.0761, 7.439, 11.1694], [4.0515, 9.1099, 12.4059], [6.0869, 5.7576, 13.6305], [4.076, 7.4447, 14.6286], [8.0978, 0.7909, 9.9794], [10.1258, 2.4873, 11.1913], [8.0971, 4.0862, 12.2977], [10.1603, 0.7779, 13.6112], [8.098, 2.3904, 14.603], [8.1011, 5.7477, 9.9809], [10.1253, 7.4447, 11.1716], [8.1052, 9.0595, 12.2493], [10.1148, 5.7708, 13.635], [8.0968, 7.3955, 14.6215], [-0.0048, 3.2706, 9.9909], [2.0307, 0.0144, 11.2383], [-0.0023, 1.6508, 12.3324], [2.0266, 3.3004, 13.5333], [-0.0069, 8.2463, 9.9961], [2.0285, 4.9765, 11.1633], [-0.0109, 6.625, 12.3067], [1.9728, 8.186, 13.3968], [0.0087, 4.9507, 14.4657], [4.0566, 3.2716, 9.9882], [6.0512, 0.0138, 11.1972], [4.0635, 1.6538, 12.3039], [6.0561, 3.2727, 13.5555], [2.642, 9.2101, 15.3152], [4.057, 8.2481, 10.0095], [6.0832, 4.982, 11.2033], [4.072, 6.6279, 12.3306], [6.1111, 8.242, 13.4585], [4.0459, 4.9048, 14.4659], [8.1001, 3.263, 9.9916], [10.1426, 0.0221, 11.1896], [8.1021, 1.6126, 12.2882], [10.1283, 3.2927, 13.5508], [8.1021, 9.8151, 14.4243], [8.0987, 8.2193, 9.97], [10.1207, 4.9881, 11.2074], [8.1046, 6.5731, 12.3015], [10.1046, 8.2456, 13.483], [8.0998, 4.8388, 14.4813]]}}}, "across [01-1]": {"the hops in one period of r²SCAN's route, each in some orientation and sense": [7, 5, 3], "limiting hop": {"r²SCAN": 7, "PBEsol": 8, "RPBE": 7}, "migration barrier, eV": {"r²SCAN": 2.44, "PBEsol": 2.39, "RPBE": 2.03, "spread": "0.41 eV, or 18% of their mean size"}, "activation energy, with its formation, eV": {"r²SCAN": 2.66, "PBEsol": 2.56, "RPBE": 2.33, "spread": "0.34 eV, or 13% of their mean size"}, "rates": {"r²SCAN unstable mode, i THz": 2.7, "r²SCAN Vineyard prefactor from form 1, in the fixed cell, THz": 150.0, "prefactor in a method with another limiting hop or lowest form, from r²SCAN's vibrations of those, as used, THz": {"PBEsol": 210.0}, "log10 of the passages over one such saddle each way, per second, over the number of defects in the lowest form": {"100 °C": {"r²SCAN": -18.8, "PBEsol": -17.9, "RPBE": -13.2, "spread": 5.6}, "300 °C": {"r²SCAN": -7.3, "PBEsol": -6.7, "RPBE": -3.7, "spread": 3.6}, "400 °C": {"r²SCAN": -4.1, "PBEsol": -3.5, "RPBE": -1.0, "spread": 3.1}}}, "log10 of the defect's own diffusion coefficient at 300 °C, in cm²/s": {"r²SCAN": -21.4, "PBEsol": -20.9, "RPBE": -17.8}, "log10 of δD, in cm³/s": {"100 °C": {"r²SCAN": -43.7, "PBEsol": -42.2, "RPBE": -39.2, "spread": 4.5}, "300 °C": {"r²SCAN": -31.2, "PBEsol": -30.2, "RPBE": -28.2, "spread": 3.0}, "400 °C": {"r²SCAN": -27.7, "PBEsol": -26.8, "RPBE": -25.2, "spread": 2.5}}, "limiting saddle, in r²SCAN": {"moving atoms": [{"element": "Ni", "off the straight line": 0.47, "neighbours": {"Al": "1 at 2.16, 1 at 2.46", "Ni": "1 at 2.57, 1 at 2.83"}, "Bader charge": -0.97}], "structure": {"elements, in order": "Al18Ni18Al30Ni29", "positions": [[2.025, 0.8267, 6.5], [0.0, 2.4801, 7.6691], [2.025, 4.1335, 8.8383], [2.025, 5.7869, 6.5], [0.0, 7.4403, 7.6691], [2.025, 9.0937, 8.8383], [6.075, 0.8267, 6.5], [4.05, 2.4801, 7.6691], [6.075, 4.1335, 8.8383], [6.075, 5.7869, 6.5], [4.05, 7.4403, 7.6691], [6.075, 9.0937, 8.8383], [10.1249, 0.8267, 6.5], [8.0999, 2.4801, 7.6691], [10.1249, 4.1335, 8.8383], [10.1249, 5.7869, 6.5], [8.0999, 7.4403, 7.6691], [10.1249, 9.0937, 8.8383], [2.025, 3.3068, 6.5], [0.0, 0.0, 7.6691], [2.025, 1.6534, 8.8382], [2.025, 8.267, 6.5], [0.0, 4.9602, 7.6691], [2.025, 6.6136, 8.8382], [6.075, 3.3068, 6.5], [4.05, 0.0, 7.6691], [6.075, 1.6534, 8.8382], [6.075, 8.267, 6.5], [4.05, 4.9602, 7.6691], [6.075, 6.6136, 8.8382], [10.1249, 3.3068, 6.5], [8.0999, 0.0, 7.6691], [10.1249, 1.6534, 8.8382], [10.1249, 8.267, 6.5], [8.0999, 4.9602, 7.6691], [10.1249, 6.6136, 8.8382], [-0.0149, 0.8101, 9.9675], [2.0247, 2.5228, 11.165], [0.058, 4.127, 12.3281], [2.037, 0.8709, 13.2522], [0.2653, 2.4943, 14.6199], [-0.0027, 5.7766, 9.9882], [2.0232, 7.4531, 11.2023], [-0.0054, 9.1099, 12.3758], [2.0307, 5.7078, 13.6474], [0.0224, 7.4886, 14.6095], [4.053, 0.8018, 9.9693], [6.095, 2.5009, 11.1924], [4.0012, 4.1015, 12.3285], [6.0378, 0.8185, 13.6812], [3.869, 2.4623, 14.61], [4.0607, 5.7629, 9.9858], [6.0737, 7.4477, 11.1949], [4.0571, 9.068, 12.2796], [6.0955, 5.7946, 13.6235], [4.0268, 7.4381, 14.632], [8.105, 0.7991, 9.9824], [10.1023, 2.4973, 11.1912], [8.1168, 4.0905, 12.31], [10.184, 0.7875, 13.6273], [8.1295, 2.4394, 14.6002], [8.1008, 5.7554, 9.9857], [10.1294, 7.4414, 11.1811], [8.0878, 9.0588, 12.2808], [10.1082, 5.7709, 13.602], [8.1012, 7.4185, 14.6118], [-0.0073, 3.2921, 10.0079], [1.9953, 0.0011, 11.0977], [-0.062, 1.6621, 12.2659], [1.5197, 10.4166, 15.3131], [-0.0021, 8.2484, 10.0055], [2.0303, 5.0196, 11.1659], [0.0054, 6.6242, 12.3348], [2.0262, 8.2807, 13.529], [-0.0452, 4.9345, 14.5208], [4.0585, 3.2787, 10.01], [6.0704, 0.0314, 11.1901], [4.1188, 1.6354, 12.2771], [6.0437, 3.3191, 13.5469], [3.886, 9.8878, 14.4692], [4.0521, 8.229, 9.9898], [6.0717, 4.9863, 11.2163], [4.0553, 6.5827, 12.3261], [6.0517, 8.3022, 13.5469], [4.1033, 4.8958, 14.5151], [8.0975, 3.2732, 9.9935], [10.1409, 0.0226, 11.2056], [8.0875, 1.6115, 12.3071], [10.2228, 3.2767, 13.5688], [8.1257, 9.8444, 14.4433], [8.0994, 8.239, 9.9936], [10.1463, 4.9729, 11.1967], [8.1003, 6.5767, 12.2969], [10.1131, 8.2484, 13.4908], [8.1057, 4.8683, 14.4813]]}}}}, "for reference, copper's vacancy on (111), calculated alike": {"migration barrier, eV": {"r²SCAN": 0.74, "PBEsol": 0.75, "RPBE": 0.63}, "activation energy, with its formation, eV": {"r²SCAN": 1.61, "PBEsol": 1.68, "RPBE": 1.35}}, "run_times": ["r²SCAN relaxation of the crystal, and its stresses in each functional, in the DFT code (2 atoms): 17 s on 16 vCPUs (AMD EPYC).", "r²SCAN relaxation of the clean face in the DFT code (16 atoms): 13 s on 16 vCPUs (AMD EPYC).", "r²SCAN relaxation, 9 runs (95 to 96 atoms): 55 to 159 s each on 16 vCPUs (AMD EPYC, Intel Xeon).", "r²SCAN single point, with a search for lower electronic states, in the DFT code (96 atoms): 551 s on 16 vCPUs (AMD EPYC).", "PBEsol single point, with a search for lower electronic states, in the DFT code (96 atoms): 212 s on 16 vCPUs (Intel Xeon).", "RPBE single point, with a search for lower electronic states, in the DFT code (96 atoms): 160 s on 16 vCPUs (Intel Xeon).", "r²SCAN vibrations in the DFT code (96 atoms): 1,960 s on 16 vCPUs (Intel Xeon).", "search for forms and paths on a learned potential, 2 runs (95 atoms): 959 to 1,233 s each on 16 vCPUs (AMD EPYC).", "r²SCAN single points on proposed structures in the DFT code, 7 runs (95 atoms): 10 to 17 s each on one H100.", "r²SCAN climbing-image elastic band in the DFT code, 6 runs (95 atoms): 487 to 1,266 s each on 16 vCPUs (AMD EPYC, Intel Xeon).", "r²SCAN climbing-image elastic band in the DFT code, 4 runs (95 atoms): 28 to 33 s each on one H100.", "r²SCAN single point, with a search for lower electronic states, in the DFT code, 18 runs (95 atoms): 25 to 36 s each on one H100.", "PBEsol single point, with a search for lower electronic states, in the DFT code, 18 runs (95 atoms): 14 to 24 s each on one H100.", "RPBE single point, with a search for lower electronic states, in the DFT code, 18 runs (95 atoms): 14 to 23 s each on one H100.", "r²SCAN vibrations, for some of the atoms, in the DFT code, 6 runs (95 atoms): 101 to 138 s each on one H100.", "r²SCAN vibrations, for some of the atoms, in the DFT code, 5 runs (95 atoms): 2,896 to 10,772 s each on 16 vCPUs (AMD EPYC, Intel Xeon)."]}